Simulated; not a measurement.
{"formula": "Cs2LiInCl6", "space_group": "R-3m", "property": "refractive index and optical absorption", "method": {"name": "r²SCAN+rVV10 by independent particles, moved to HSE06's gap, without excitons, local fields, phonons or spin–orbit coupling", "program": "dft", "known_error": "In our tests on 54 crystals with direct gaps over 1.2 eV, it missed the refractive index measured below the gap by 3% on average, while Abbe numbers were about a quarter too high, and absorption near the edge was often only half the measured."}, "notes": ["The onsets rest on HSE06's gap, which is too narrow in such halides, and leave out excitons, which lower a real edge and so take back part of that error. In our tests on five, that gap lay from 1.5 eV under the measured edge of absorption to 0.3 above it.", "The remaining notes are on the crystal's structure and ground state.", "The gap of a halide in r²SCAN+rVV10 is typically 25 to 35% too narrow, by our tests."], "caution": "The crystal's structure or ground state is in some doubt; see the notes after the results.", "values": {"refractive_index_at_long_wavelengths": 1.74, "electronic_permittivity": 3.02, "refractive_index_at_589_nm": 1.76, "refractive_index_at_589_nm_by_polarisation": {"across c": 1.76, "along c": 1.77}, "birefringence_at_long_wavelengths": 0.004, "birefringence_at_589_nm": 0.005, "abbe_number": 42, "onset_of_direct_absorption_at_1_per_μm_eV": 5.12, "onset_above_band_gap_eV": 0.29, "onset_of_direct_absorption_at_10_per_μm_eV": 5.52, "direct_absorption_at_589_nm_per_μm": 0, "efficiency_of_an_ideal_solar_cell_0.5_μm_thick_by_direct_absorption_percent": 0.0}, "structure": {"cell": {"a": 7.253, "c": 35.947}, "sites": [["Cs", "6c", 0, 0, 0.1261], ["Cs", "6c", 0, 0, 0.2901], ["Li", "6c", 0, 0, 0.4119], ["In", "3a", 0, 0, 0], ["In", "3b", 0, 0, 0.5], ["Cl", "18h", 0.1604, 0.8396, 0.4579], ["Cl", "18h", 0.1639, 0.8361, 0.0405]], "relaxed_in": "r²SCAN+rVV10", "starting_structure": "a measured one from the Crystallography Open Database"}, "ground_state": {"method": "r²SCAN+rVV10", "program": "dft", "energy_above_hull_meV_per_atom": 0, "magnetic_order": "none"}, "notes_on_the_results": {"notes": ["Every transition is moved up by 0.83 eV, which makes the least direct gap 4.83 eV, as in HSE06. That is also its band gap.", "The transition across r²SCAN+rVV10's least direct gap, at Γ, is forbidden or nearly so: its Kane energy 2|p|²/m is under 0.01 eV. The first transition at that point whose mean Kane energy is 1 eV or more lies 0.35 eV higher.", "The polarisations' onsets lie close together: their spread, from where one reaches 1 per μm to where all do, is 0.07 eV.", "Up to 12 eV, the mean ε₂, smoothed, has peaks of 1.1 at 5.9 eV, 3.1 at 8.0 eV, 4.6 at 9.4 eV and 3.9 at 10.9 eV.", "The remaining notes are on the crystal's structure and ground state.", "Learned potentials relaxed some other structures of this formula and put them higher, and DFT didn't calculate them, so one may still be lower."]}, "run_times": {"this_property": ["HSE06 single point with band energies (20 atoms, 16 k-points, bands at 2 k-points): 28 s on 16 vCPUs (AMD EPYC).", "r²SCAN+rVV10 single point with independent-particle optics, 2 runs (20 atoms, 32 k-points): 31 s (1 k-point for the optics, 48 empty bands) and 13 min (98 empty bands) on 4 vCPUs (AMD EPYC).", "Together these used 61 vCPU-minutes."]}}